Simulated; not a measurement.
{"formula": "LaPdGa11", "space_group": "C2/m", "property": "electric field gradients and quadrupole couplings", "method": {"name": "r²SCAN", "program": "dft", "known_error": "In our tests on 74 crystals, 83 quadrupole couplings of various elements lay typically 10% from the measured ones, and within 25% four times in five, though small ones can be far off."}, "notes": ["The gradients are for atoms at rest. Vzz is the tensor's principal value of largest size. A coupling is the size of eQVzz/h, for the isotope's tabulated quadrupole moment Q (Stone, IAEA, INDC(NDS)-0833, 2021). A site's number counts its element's sites in the structure's order."], "caution": "Some of these results are doubtful; see the notes after them.", "structure": {"cell": {"a": 5.174, "b": 12.279, "c": 7.896, "beta": 107.73}, "sites": [["La", "2a", 0, 0, 0], ["Pd", "2d", 0, 0.5, 0.5], ["Ga", "2c", 0, 0, 0.5], ["Ga", "4e", 0.25, 0.25, 0], ["Ga", "8j", 0.1214, 0.3898, 0.2338], ["Ga", "8j", 0.1973, 0.1768, 0.3651]], "relaxed_in": "r²SCAN", "starting_structure": "a calculated one from the Alexandria database"}, "values": {"sites": {"La": {"Vzz_1e21_V_per_m2": 7.56, "asymmetry": 0.45, "isotope": "139La", "quadrupole_coupling_size_MHz": 37.7, "highest_NQR_line_MHz": 7.9}, "Pd": {"Vzz_1e21_V_per_m2": null}, "Ga1": {"Vzz_1e21_V_per_m2": -5.54, "asymmetry": 0.71, "Vzz_axis": "towards a neighbouring Pd", "isotope": "69Ga", "quadrupole_coupling_size_MHz": 22.9, "highest_NQR_line_MHz": 12.4}, "Ga2": {"Vzz_1e21_V_per_m2": 6.15, "asymmetry": 0.81, "Vzz_axis": "at 86° to its shortest bond (to Ga)", "isotope": "69Ga", "quadrupole_coupling_size_MHz": 25.4, "highest_NQR_line_MHz": 14.0}, "Ga3": {"Vzz_1e21_V_per_m2": 2.87, "asymmetry": 0.82, "Vzz_axis": "at 66° to its shortest bond (to Ga)", "isotope": "69Ga", "quadrupole_coupling_size_MHz": 11.9, "highest_NQR_line_MHz": 6.57}, "Ga4": {"Vzz_1e21_V_per_m2": -5.41, "asymmetry": 0.07, "Vzz_axis": "at 32° to its shortest bond (to Pd)", "isotope": "69Ga", "quadrupole_coupling_size_MHz": 22.4, "highest_NQR_line_MHz": 11.2}}}, "ground_state": {"method": "r²SCAN", "program": "dft", "energy_above_hull_meV_per_atom": 143, "magnetic_order": "none"}, "notes_on_the_results": {"notes": ["In 10²¹ V/m², Vzz comes out as −0.36 (asymmetry 0.14) at Pd. That isn't given as a value, since it changes much with the k-points.", "By Löwdin's projections, Ga1's p orbital along the axis of Vzz holds 0.77 electrons, and the two across it 0.67 each on average; Ga2's p orbital along the axis of Vzz holds 0.56 electrons, and the two across it 0.69 each on average; Ga4's p orbital along the axis of Vzz holds 0.70 electrons, and the two across it 0.57 each on average. These counts move charge from anions to cations, so they compare only between sites with like neighbours, and to about 0.03 electron. In our tests an imbalance of under 0.2 electron followed the gradient poorly.", "At La, a coarser mesh of k-points may change the gradient by up to a quarter, or by 0.04 × 10²¹ V/m² where it is small.", "Where the asymmetry is near 1, Vzz's sign and axis say little."]}, "run_times": {"this_property": ["r²SCAN single point with electric field gradients, 2 runs (13 atoms): 8 s (375 k-points) and 27 s (882 k-points) on 16 vCPUs (AMD EPYC).", "r²SCAN single point (13 atoms, 375 k-points): 34 s on 16 vCPUs (Intel Xeon).", "Together these used 18 vCPU-minutes."]}}